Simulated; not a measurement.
{"formula": "CsKLi2Se2", "space_group": "P4mm", "property": "effective masses", "method": {"name": "r²SCAN+rVV10 without spin–orbit coupling or phonons, as the bare bands' conductivity masses, averaged over each edge's carriers at 300 K", "program": "The DFT code and BoltzTraP2 26.3.1", "known_error": "In our tests against HSE06 with spin–orbit coupling, r²SCAN's mean masses were 8% off for the electrons of 12 semiconductors and 13% off for the holes of nine, which were mostly too light."}, "notes": ["A carrier's mass is the harmonic mean over directions.", "The distance to the next band is the least at one k-point, among the states within 0.1 eV of the edge.", "Spin–orbit coupling splits a degenerate valence top, and can make the holes' density-of-states mass lighter.", "The remaining notes are on the crystal's structure and ground state.", "The gap in r²SCAN+rVV10 is typically 20 to 30% too narrow, by our tests."], "structure": {"cell": {"a": 4.542, "c": 7.788}, "sites": [["Cs", "1a", 0, 0, 0], ["K", "1b", 0.5, 0.5, 0.3352], ["Li", "2c", 0.5, 0, 0.6432], ["Se", "1a", 0, 0, 0.4619], ["Se", "1b", 0.5, 0.5, 0.8102]], "relaxed_in": "r²SCAN+rVV10", "starting_structure": "a calculated one from the Open Quantum Materials Database"}, "values": {"electron_mass_mₑ": 0.33, "electron_masses_by_direction_mₑ": {"in the ab plane": 0.35, "along c": 0.29}, "electron_density_of_states_mass_mₑ": 0.32, "effective_density_of_conduction_states_at_300_K_per_cm3": 4.5e+18, "conduction_bottom_at": "Γ", "distance_to_the_next_conduction_band_eV": 0.58, "hole_mass_mₑ": 1.3, "hole_masses_by_direction_mₑ": {"in the ab plane": 0.98, "along c": 4.9}, "hole_density_of_states_mass_mₑ": 2.5, "effective_density_of_valence_states_at_300_K_per_cm3": 1e+20, "valence_top_at": "Z", "distance_to_the_next_valence_band_eV": 0.0}, "ground_state": {"method": "r²SCAN+rVV10", "program": "dft", "energy_above_hull_meV_per_atom": 19, "magnetic_order": "none"}, "notes_on_the_results": {"notes": ["Two bands meet at the valence top, to within 5 meV."]}, "run_times": {"this_property": ["r²SCAN+rVV10 single point with band energies, 2 runs (6 atoms, 75 k-points): 10 s (bands at 50 k-points) and 11 s (bands at 51 k-points) on 4 vCPUs (Intel Xeon).", "r²SCAN+rVV10 single point with band energies, 4 runs (6 atoms, 75 k-points): from 6 s (bands at 248 k-points) to 11 s (bands at 320 k-points) on 16 vCPUs (Intel Xeon), summing to 39 s.", "BoltzTraP2, band interpolation and Boltzmann transport (6 atoms, 4 bands, 490 irreducible k-points): 23 s on 4 vCPUs (AMD EPYC).", "Together these used 13 vCPU-minutes."]}}